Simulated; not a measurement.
{"series": "X–F + H₂O → X–OH + HF (X is the site's own atom), at the dangling bond that H116 leaves in a stack of HfO₂/SiO₂ on Si(001), and in stacks of the same bonding, by the channel's share of Ge", "what_changes": "the channel's share of Ge", "about": "These values are gathered from the members' own records, and the series may have further members that aren't given here. A pair of members is compared in the methods that have both. The methods disagree on it if two put it in opposite orders, each by more than any stated margin, and it's otherwise too close to tell if one is within that margin. Signs are counted likewise. A percentage is null where the mean size is within the margin. Agreement between methods doesn't show that they're right.", "quantities": [{"quantity": "the barrier from the start, in eV", "methods_and_checks": ["Plane-wave PAW DFT, with waves that fade out about a cutoff of 510 eV and end at 561, the one k-point (¼, ¼, ¼) and 0.01 eV of Gaussian smearing. A learned potential proposed each route, and r²SCAN and HSE06 each relaxed its ends and its elastic band, unless a member's note says otherwise. The other hybrids are single points on HSE06's path, and the other functionals on r²SCAN's. Each member has its own lowest route, so the partner atoms can differ, as well as what the series changes. A route has a start and an end. Each is this route's own local minimum, with the reactants or the products side by side, and their lowest form can lie well under it. A site alone was relaxed once from the clean stack's structure, with no search for lower forms. Against 10 measured activation energies of H₂'s reaction with dangling bonds and of the H's loss, with zero-point terms, HSE06 was 0.35 eV off on average (16% of their size). That missed our marks, but beat predicting no change between like cases. The others' mean misses were: HISS 0.36 eV (17%), r²SCAN 0.39 eV (18%). At the Si and Ge of a channel, its barriers counted from H₂ in the gas were on average 0.33 eV too low (21%), and its energies to free an H atom 0.48 eV too high (18%). Some of the measured barriers count from H₂ dissolved in the oxide, which could move that first error by 0.1 eV (6%) either way. Those are all in Si, SiGe, SiC or SiO₂, and no other material's, passivant's or step's energy was checked."], "members": [{"member": "0%: a dangling bond on Si, backed by three Si, with Si", "HSE06": 1.33, "HISS": 1.43, "r²SCAN": 1.33, "r²SCAN+rVV10": 1.32, "RPBE": 1.25}, {"member": "25%: a dangling bond on Si, backed by two Ge and one Si, with Si₀.₇₅Ge₀.₂₅", "HSE06": 1.64, "HISS": 1.75, "r²SCAN": 1.6, "r²SCAN+rVV10": 1.59, "RPBE": 1.45}], "agreement": {"margin": 0.05, "all methods": {"on_each_member's_sign": {"agree": 2, "disagree": 0}, "on_each_pair's_order": {"agree": 1, "disagree": 0}}, "HISS against HSE06": {"on_each_member's_sign": {"agree": 2, "disagree": 0}, "on_each_pair's_order": {"agree": 1, "disagree": 0}, "mean_difference": 0.105, "mean_absolute_difference_as_percent_of_the_mean_size": 7.1, "mean_absolute_difference_in_changes_between_members_as_percent_of_their_mean_size": 3.2}, "r²SCAN against HSE06": {"on_each_member's_sign": {"agree": 2, "disagree": 0}, "on_each_pair's_order": {"agree": 1, "disagree": 0}, "mean_difference": -0.02, "mean_absolute_difference_as_percent_of_the_mean_size": 1.3, "mean_absolute_difference_in_changes_between_members_as_percent_of_their_mean_size": 12.9}, "r²SCAN+rVV10 against HSE06": {"on_each_member's_sign": {"agree": 2, "disagree": 0}, "on_each_pair's_order": {"agree": 1, "disagree": 0}, "mean_difference": -0.03, "mean_absolute_difference_as_percent_of_the_mean_size": 2.0, "mean_absolute_difference_in_changes_between_members_as_percent_of_their_mean_size": 12.9}, "RPBE against HSE06": {"on_each_member's_sign": {"agree": 2, "disagree": 0}, "on_each_pair's_order": {"agree": 1, "disagree": 0}, "mean_difference": -0.135, "mean_absolute_difference_as_percent_of_the_mean_size": 9.1, "mean_absolute_difference_in_changes_between_members_as_percent_of_their_mean_size": 35.5}}}, {"quantity": "the reverse barrier, in eV", "methods_and_checks": ["Plane-wave PAW DFT, with waves that fade out about a cutoff of 510 eV and end at 561, the one k-point (¼, ¼, ¼) and 0.01 eV of Gaussian smearing. A learned potential proposed each route, and r²SCAN and HSE06 each relaxed its ends and its elastic band, unless a member's note says otherwise. The other hybrids are single points on HSE06's path, and the other functionals on r²SCAN's. Each member has its own lowest route, so the partner atoms can differ, as well as what the series changes. A route has a start and an end. Each is this route's own local minimum, with the reactants or the products side by side, and their lowest form can lie well under it. A site alone was relaxed once from the clean stack's structure, with no search for lower forms. Against 10 measured activation energies of H₂'s reaction with dangling bonds and of the H's loss, with zero-point terms, HSE06 was 0.35 eV off on average (16% of their size). That missed our marks, but beat predicting no change between like cases. The others' mean misses were: HISS 0.36 eV (17%), r²SCAN 0.39 eV (18%). At the Si and Ge of a channel, its barriers counted from H₂ in the gas were on average 0.33 eV too low (21%), and its energies to free an H atom 0.48 eV too high (18%). Some of the measured barriers count from H₂ dissolved in the oxide, which could move that first error by 0.1 eV (6%) either way. Those are all in Si, SiGe, SiC or SiO₂, and no other material's, passivant's or step's energy was checked."], "members": [{"member": "0%: a dangling bond on Si, backed by three Si, with Si", "HSE06": 1.0, "HISS": 1.09, "r²SCAN": 1.01, "r²SCAN+rVV10": 1.01, "RPBE": 0.91}, {"member": "25%: a dangling bond on Si, backed by two Ge and one Si, with Si₀.₇₅Ge₀.₂₅", "HSE06": 1.34, "HISS": 1.42, "r²SCAN": 1.33, "r²SCAN+rVV10": 1.33, "RPBE": 1.24}], "agreement": {"margin": 0.05, "all methods": {"on_each_member's_sign": {"agree": 2, "disagree": 0}, "on_each_pair's_order": {"agree": 1, "disagree": 0}}, "HISS against HSE06": {"on_each_member's_sign": {"agree": 2, "disagree": 0}, "on_each_pair's_order": {"agree": 1, "disagree": 0}, "mean_difference": 0.085, "mean_absolute_difference_as_percent_of_the_mean_size": 7.3, "mean_absolute_difference_in_changes_between_members_as_percent_of_their_mean_size": 2.9}, "r²SCAN against HSE06": {"on_each_member's_sign": {"agree": 2, "disagree": 0}, "on_each_pair's_order": {"agree": 1, "disagree": 0}, "mean_difference": 0.0, "mean_absolute_difference_as_percent_of_the_mean_size": 0.9, "mean_absolute_difference_in_changes_between_members_as_percent_of_their_mean_size": 5.9}, "r²SCAN+rVV10 against HSE06": {"on_each_member's_sign": {"agree": 2, "disagree": 0}, "on_each_pair's_order": {"agree": 1, "disagree": 0}, "mean_difference": 0.0, "mean_absolute_difference_as_percent_of_the_mean_size": 0.9, "mean_absolute_difference_in_changes_between_members_as_percent_of_their_mean_size": 5.9}, "RPBE against HSE06": {"on_each_member's_sign": {"agree": 2, "disagree": 0}, "on_each_pair's_order": {"agree": 1, "disagree": 0}, "mean_difference": -0.095, "mean_absolute_difference_as_percent_of_the_mean_size": 8.1, "mean_absolute_difference_in_changes_between_members_as_percent_of_their_mean_size": 2.9}}}, {"quantity": "the reaction energy, in eV", "methods_and_checks": ["Plane-wave PAW DFT, with waves that fade out about a cutoff of 510 eV and end at 561, the one k-point (¼, ¼, ¼) and 0.01 eV of Gaussian smearing. A learned potential proposed each route, and r²SCAN and HSE06 each relaxed its ends and its elastic band, unless a member's note says otherwise. The other hybrids are single points on HSE06's path, and the other functionals on r²SCAN's. Each member has its own lowest route, so the partner atoms can differ, as well as what the series changes. A route has a start and an end. Each is this route's own local minimum, with the reactants or the products side by side, and their lowest form can lie well under it. A site alone was relaxed once from the clean stack's structure, with no search for lower forms. Against 10 measured activation energies of H₂'s reaction with dangling bonds and of the H's loss, with zero-point terms, HSE06 was 0.35 eV off on average (16% of their size). That missed our marks, but beat predicting no change between like cases. The others' mean misses were: HISS 0.36 eV (17%), r²SCAN 0.39 eV (18%). At the Si and Ge of a channel, its barriers counted from H₂ in the gas were on average 0.33 eV too low (21%), and its energies to free an H atom 0.48 eV too high (18%). Some of the measured barriers count from H₂ dissolved in the oxide, which could move that first error by 0.1 eV (6%) either way. Those are all in Si, SiGe, SiC or SiO₂, and no other material's, passivant's or step's energy was checked."], "members": [{"member": "0%: a dangling bond on Si, backed by three Si, with Si", "HSE06": 0.33, "HISS": 0.34, "r²SCAN": 0.32, "r²SCAN+rVV10": 0.31, "RPBE": 0.34}, {"member": "25%: a dangling bond on Si, backed by two Ge and one Si, with Si₀.₇₅Ge₀.₂₅", "HSE06": 0.29, "HISS": 0.33, "r²SCAN": 0.27, "r²SCAN+rVV10": 0.26, "RPBE": 0.21}], "agreement": {"margin": 0.05, "all methods": {"on_each_member's_sign": {"agree": 2, "disagree": 0}, "on_each_pair's_order": {"agree": 0, "disagree": 0, "too_close_to_tell": 1}}, "HISS against HSE06": {"on_each_member's_sign": {"agree": 2, "disagree": 0}, "on_each_pair's_order": {"agree": 0, "disagree": 0, "too_close_to_tell": 1}, "mean_difference": 0.025, "mean_absolute_difference_as_percent_of_the_mean_size": 8.1, "mean_absolute_difference_in_changes_between_members_as_percent_of_their_mean_size": null}, "r²SCAN against HSE06": {"on_each_member's_sign": {"agree": 2, "disagree": 0}, "on_each_pair's_order": {"agree": 0, "disagree": 0, "too_close_to_tell": 1}, "mean_difference": -0.015, "mean_absolute_difference_as_percent_of_the_mean_size": 4.8, "mean_absolute_difference_in_changes_between_members_as_percent_of_their_mean_size": null}, "r²SCAN+rVV10 against HSE06": {"on_each_member's_sign": {"agree": 2, "disagree": 0}, "on_each_pair's_order": {"agree": 0, "disagree": 0, "too_close_to_tell": 1}, "mean_difference": -0.025, "mean_absolute_difference_as_percent_of_the_mean_size": 8.1, "mean_absolute_difference_in_changes_between_members_as_percent_of_their_mean_size": null}, "RPBE against HSE06": {"on_each_member's_sign": {"agree": 2, "disagree": 0}, "on_each_pair's_order": {"agree": 0, "disagree": 0, "too_close_to_tell": 1}, "mean_difference": -0.035, "mean_absolute_difference_as_percent_of_the_mean_size": 14.5, "mean_absolute_difference_in_changes_between_members_as_percent_of_their_mean_size": null}}}, {"quantity": "the top's height over the separated reactants, with the site neutral, any molecule in the gas and any carrier at the band edge of the material that each member names, in eV", "methods_and_checks": ["Plane-wave PAW DFT, with waves that fade out about a cutoff of 510 eV and end at 561, the one k-point (¼, ¼, ¼) and 0.01 eV of Gaussian smearing. A learned potential proposed each route, and r²SCAN and HSE06 each relaxed its ends and its elastic band, unless a member's note says otherwise. The other hybrids are single points on HSE06's path, and the other functionals on r²SCAN's. Each member has its own lowest route, so the partner atoms can differ, as well as what the series changes. A route has a start and an end. Each is this route's own local minimum, with the reactants or the products side by side, and their lowest form can lie well under it. A site alone was relaxed once from the clean stack's structure, with no search for lower forms. Against 10 measured activation energies of H₂'s reaction with dangling bonds and of the H's loss, with zero-point terms, HSE06 was 0.35 eV off on average (16% of their size). That missed our marks, but beat predicting no change between like cases. The others' mean misses were: HISS 0.36 eV (17%), r²SCAN 0.39 eV (18%). At the Si and Ge of a channel, its barriers counted from H₂ in the gas were on average 0.33 eV too low (21%), and its energies to free an H atom 0.48 eV too high (18%). Some of the measured barriers count from H₂ dissolved in the oxide, which could move that first error by 0.1 eV (6%) either way. Those are all in Si, SiGe, SiC or SiO₂, and no other material's, passivant's or step's energy was checked."], "members": [{"member": "0%: a dangling bond on Si, backed by three Si, with Si", "HSE06": 1.77, "HISS": 1.81, "r²SCAN": 1.54, "r²SCAN+rVV10": 1.31, "RPBE": 2.22}, {"member": "25%: a dangling bond on Si, backed by two Ge and one Si, with Si₀.₇₅Ge₀.₂₅", "HSE06": 2.09, "HISS": 2.11, "r²SCAN": 1.83, "r²SCAN+rVV10": 1.6, "RPBE": 2.51}], "agreement": {"margin": 0.05, "all methods": {"on_each_member's_sign": {"agree": 2, "disagree": 0}, "on_each_pair's_order": {"agree": 1, "disagree": 0}}, "HISS against HSE06": {"on_each_member's_sign": {"agree": 2, "disagree": 0}, "on_each_pair's_order": {"agree": 1, "disagree": 0}, "mean_difference": 0.03, "mean_absolute_difference_as_percent_of_the_mean_size": 1.6, "mean_absolute_difference_in_changes_between_members_as_percent_of_their_mean_size": 6.3}, "r²SCAN against HSE06": {"on_each_member's_sign": {"agree": 2, "disagree": 0}, "on_each_pair's_order": {"agree": 1, "disagree": 0}, "mean_difference": -0.245, "mean_absolute_difference_as_percent_of_the_mean_size": 12.7, "mean_absolute_difference_in_changes_between_members_as_percent_of_their_mean_size": 9.4}, "r²SCAN+rVV10 against HSE06": {"on_each_member's_sign": {"agree": 2, "disagree": 0}, "on_each_pair's_order": {"agree": 1, "disagree": 0}, "mean_difference": -0.475, "mean_absolute_difference_as_percent_of_the_mean_size": 24.6, "mean_absolute_difference_in_changes_between_members_as_percent_of_their_mean_size": 9.4}, "RPBE against HSE06": {"on_each_member's_sign": {"agree": 2, "disagree": 0}, "on_each_pair's_order": {"agree": 1, "disagree": 0}, "mean_difference": 0.435, "mean_absolute_difference_as_percent_of_the_mean_size": 22.5, "mean_absolute_difference_in_changes_between_members_as_percent_of_their_mean_size": 9.4}}}]}